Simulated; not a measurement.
{"formula": "TiO2", "space_group": "I4_1/amd", "property": "point defect", "of": {"defect": "interstitial Mn"}, "method": {"name": "r²SCAN supercell at one k-point, searched from several starting structures in PBEsol, corrected for its size, and set against HSE06's band edges, with the energies of the states that are stable or nearly so from a larger supercell of 144 atoms", "program": "VASP 6.6.1, with our DFT code for the band edges and the permittivity, and pydefect 0.10.1 for the correction", "known_error": "Twenty-nine levels of Ti to Cu, nearly all in tetrahedral semiconductors, were 0.2 eV from measured ones on average, but both in gaps of over 3.5 eV were 0.8 too high; formation energies were 0.5 eV off for Schottky and Frenkel pairs, nearly all in halides, and a like calculation of neutral oxygen vacancies was 0.8 eV off; those tests had no larger supercell."}, "notes": ["Charges from +7 to +1 were calculated, in a supercell of 72 atoms whose images lie 9.6 Å apart. There, at one mean-value k-point, away from Γ, VASP relaxed 44 defect structures with PBEsol, and then, with r²SCAN, the best at each charge that the defect held. A relaxation stops, often at its first step in the second functional, once it is predicted to gain under 4 meV more in the first or 8 meV in the second, and that gain is counted. One that runs out of steps may have up to 50 meV left. The size correction (after Kumagai and Oba) uses a static permittivity of 27 to 57 by axis.", "The remaining notes are on the crystal's structure and ground state.", "The gap in r²SCAN is typically 20 to 30% too narrow, by our tests."], "caution": "Some of these results are doubtful; see the notes after them.", "values": {"host_band_gap_eV": 3.64, "stable_charges": [6, 5, 4, 3, 2, 1], "further_charges_may_be_stable": true, "transition_levels": [{"charges": "+6/+5", "above_valence_band_eV": 0.41, "below_conduction_band_eV": 3.22}, {"charges": "+5/+4", "above_valence_band_eV": 1.03, "below_conduction_band_eV": 2.6}, {"charges": "+4/+3", "above_valence_band_eV": 1.63, "below_conduction_band_eV": 2.01}, {"charges": "+3/+2", "above_valence_band_eV": 3.42, "below_conduction_band_eV": 0.22}, {"charges": "+2/+1", "above_valence_band_eV": null, "below_conduction_band_eV": null}], "formation_energy_with_fermi_level_at_valence_band_top_eV": {"+7": -11.78, "+6": -12.22, "+5": -11.8, "+4": -10.77, "+3": -9.14, "+2": -5.73, "+1": null}, "formation_energy_with_fermi_level_in_mid_gap_eV": -3.69, "growth_for_these_energies": {"favours_the_defect": "most", "chemical_potentials_from_elements_at_0_K_eV": {"Mn": -0.15}, "in_equilibrium_with": ["solid Ti₅O₉", "solid MnTiO₃ from the Materials Project"]}, "unpaired_electrons": {"+6": 3, "+5": 2, "+4": 3, "+3": 4, "+2": 3}, "capture_of_a_carrier": {"charge_before": 4, "captures": "electron", "zero_phonon_line_eV": 2.01, "relaxation_energy_eV": 1.16, "mean_phonon_energy_meV": 66, "huang_rhys_factor": 17.5, "classical_barrier_to_nonradiative_capture_eV": 0.16, "emission_peak_if_radiative_eV": 0.86, "emission_width_at_300_K_eV": 0.7}}, "structure": {"origin_choice": 2, "cell": {"a": 3.778, "c": 9.583}, "sites": [["Ti", "4a", 0, 0.75, 0.125], ["O", "8e", 0, 0.25, 0.0823]], "relaxed_in": "r²SCAN", "starting_structure": "a measured one from the Crystallography Open Database"}, "ground_state": {"method": "r²SCAN", "program": "our DFT code", "energy_above_hull_meV_per_atom": 0, "magnetic_order": "none"}, "notes_on_the_results": {"notes": ["Aligned by the mean electrostatic potential, HSE06's valence-band top lies 0.63 eV below r²SCAN's, and its conduction-band bottom 0.49 eV above r²SCAN's, whose gap is 2.51 eV with the supercell's settings. Unless it is said below, a deep level stays put while those edges move, so its depth changes by that edge's shift.", "With r²SCAN, VASP also relaxed the states that are stable or nearly so in a larger supercell, of 144 atoms whose images lie 12.2 Å apart, and corrected them likewise. That changed their energies by +0.55 eV at +6, +0.20 eV at +5, +0.15 eV at +4, +0.02 eV at +3 and +0.01 eV at +2. The results include those changes, while the structures, the relaxation that follows a capture and any other state's energy are the first cell's. Counting from the valence-band top, the first cell alone gave (+6/+5) at 0.76 eV; (+5/+4) at 1.08 eV; (+4/+3) at 1.75 eV; (+3/+2) at 3.42 eV; (+2/+1) not settled; (+1/0) not settled. A still larger cell might move (+6/+5) and (+4/+3) by up to as much again, either way.", "The level (+2/+1) isn't given: a further electron may well be held like the one before it, but this method can't show how deeply. It isn't known whether the defect can turn negative.", "At a charge of +3, with four unpaired electrons and 93% of the atoms' spin on one Mn, it has 5 O at 1.86 to 2.10 Å. At a charge of +2, with three unpaired electrons and 81% of the atoms' spin on one Mn, it has 5 O at 1.90 to 2.06 Å. At a charge of +4, with three unpaired electrons and 92% of the atoms' spin on one Mn, it has 5 O at 1.78 to 1.85 Å, and one O atom has moved 0.7 Å towards it. At a charge of +5, with two unpaired electrons and 87% of the atoms' spin on one Mn, it has 5 O at 1.69 to 1.86 Å. At a charge of +6, with three unpaired electrons and 60% of the atoms' spin on one Mn, it has 5 O at 1.69 to 1.86 Å.", "From its element at 0 K, whatever else that would form, it costs 0.15 eV less.", "At a charge of +4 the defect can capture an electron from the conduction-band bottom, which frees 2.01 eV. The atoms then move, by 2.3 amu^½ Å in mass-weighted distance, and give 1.16 eV to phonons, so the emission peaks at 0.86 eV. Of that relaxation, 0.22 eV is the correction for the cell's size, mostly for the ions' polarisation beyond it. The motion and its forces are only those within the cell. By the forces that set off that motion, the phonons' mean energy is 66 meV, and so the Huang–Rhys factor is 18. That makes the band 0.65 eV wide at half its height in the cold, and 0.70 eV at 300 K. The two states' parabolas cross 0.16 eV up, which is the classical barrier to capture without light. Any error in HSE06's gap passes into these energies. Stiff modes rule the phonons' mean energy, so the Huang–Rhys factor is a lower bound. This isn't the light of a transition within Mn's own d or f shells, which wasn't calculated. In our tests in GaN, this method's emission peaks were 0.15 to 0.9 eV too low.", "Where Mn has a partly filled d or f shell, its levels are less sure, since r²SCAN misplaces such a shell. At a charge of +7 a state with four unpaired electrons lay lowest in PBEsol, but had some of its charge in a band. So the one that was kept, with no unpaired electrons, may be an excited state, and that charge more stable than it seems. At a charge of +6 the correction for the cell's size is 1.8 eV. It takes the charge as a point, and hasn't been tested here at so high a charge, so what rests on that state is less sure than usual.", "These further numbers aren't settled. By r²SCAN's own states, at +7, +6, +5, +4, +3, +2 and +1, (+2/+1) lies 0.34 eV inside the conduction band. A carrier in a wide orbital is counted from its band edge there, and moves with it from r²SCAN to HSE06. The energy of so spread an electron depends on the cell. At its one k-point, the perfect crystal's lowest empty level lies 0.43 eV above the conduction-band bottom.", "Whether a charge more negative than +1 is stable isn't known, since that turns on an energy that this method can't give.", "These numbers aren't settled, and are only for information. With the Fermi level at the valence-band top, the formation energy came out at −2.11 eV or less at a charge of +1 and 1.53 eV or less at 0. A bound isn't a run's energy, but that of the next charge with a weakly bound carrier added.", "O₂ is taken as no richer than at 1000 K and 1 bar, and all else is at 0 K. With the Fermi level less than 3.05 eV above the valence-band top its energy is below zero, so it would form until it had pushed the Fermi level back.", "At a charge of +7, where it isn't stable, the last carriers may be the band's own, which only so small a cell holds near the defect. The size correction reaches 2.5 eV in the first supercell, so the energy at a charge of +7, +6 and +5 is less sure. The level (+6/+5) lies inside r²SCAN's own valence band, and would leave the gap if it moved with that edge to HSE06's. The level (+3/+2) lies inside r²SCAN's own conduction band, and would leave the gap if it moved with that edge to HSE06's. By this method, the last hole at a charge of +6 is bound hardly more deeply, if at all, than one that traps itself in the perfect crystal, which gains 0.35 eV with its self-interaction avoided. So it may belong or pass to the host, and that charge may not be stable. Only its likeliest places were calculated, so a lower one may have been missed. Only the nearest neighbours are listed, so longer bonds may be left out. In such a compound of Ti, HSE06's gap may be too wide as well as too narrow, and the levels' depths err with it. The edges' error also passes into the formation energies of charged states, and of those with a shallow or localised carrier.", "This defect has settled charges or levels only in r²SCAN, so no other functional confirms them.", "Across a series of dopants between the atoms in this crystal, r²SCAN, HSE06 and DD-RSH-CAM mostly agree on the trend of the levels that all three give as values. Among 14 dopants, 55 pairs of those levels have the same charges and lie at least 5% of the gap apart in some functional, and all three put 48 of these pairs in the same order. That leaves out any level that one of them doesn't settle, on which they may agree less. On whether a dopant can turn positive, negative, both or neither anywhere in the gap, they agree for 9 of the 9 whose stable charges all three give."]}, "run_times": {"this_property": ["Our DFT code, r²SCAN single point (6 atoms, 147 k-points): 3 s on 4 vCPUs (AMD EPYC).", "Our DFT code, HSE06 single point with band energies (6 atoms, 147 k-points, bands at 5 k-points): 23 s on 16 vCPUs (AMD EPYC).", "Our DFT code, r²SCAN single point with band energies (6 atoms, 243 k-points, bands at 4 k-points): 7 s on 4 vCPUs (AMD EPYC).", "Our DFT code, r²SCAN DFPT Γ-point phonons, permittivity and Born charges with their ground state (6 atoms, 200 k-points, further k-points of its own for the field's response): 23 s on 4 vCPUs (Intel Xeon).", "pydefect, finite-size charge corrections, 60 runs: 1 to 3 s each on 4 vCPUs (AMD EPYC), summing to 2.2 min.", "Its runs, timed or not, include those on the perfect crystal, and any on an element, but not those behind its hull of competing phases."]}}